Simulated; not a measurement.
{"formula": "LaZrO2N", "space_group": "Pnma", "property": "effective masses", "method": {"name": "r²SCAN without spin–orbit coupling or phonons, as the bare bands' conductivity masses, averaged over each edge's carriers at 300 K", "program": "The DFT code and BoltzTraP2 26.3.1", "known_error": "In our tests against HSE06 with spin–orbit coupling, r²SCAN's mean masses were 8% off for the electrons of 12 semiconductors and 13% off for the holes of nine, which were mostly too light."}, "notes": ["A carrier's mass is the harmonic mean over directions.", "The distance to the next band is the least at one k-point, among the states within 0.1 eV of the edge.", "Coordinates of k are in the reciprocal axes of the conventional cell.", "The remaining notes are on the crystal's structure and ground state.", "The gap in r²SCAN is typically 20 to 30% too narrow, by our tests."], "values": {"electron_mass_mₑ": 0.62, "electron_masses_by_direction_mₑ": {"along b": 0.38, "along c": 0.89, "along a": 0.93}, "electron_density_of_states_mass_mₑ": 0.65, "effective_density_of_conduction_states_at_300_K_per_cm3": 1.3e+19, "conduction_bottom_at": "Γ", "distance_to_the_next_conduction_band_eV": 0.24, "hole_mass_mₑ": 0.9, "hole_masses_by_direction_mₑ": {"along b": 0.32, "along a": 10, "along c": 16}, "hole_density_of_states_mass_mₑ": 6.9, "effective_density_of_valence_states_at_300_K_per_cm3": 4.5e+20, "valence_top_at": "zone-boundary point k = (0.5, 0, 0.5)", "distance_to_the_next_valence_band_eV": 0.0}, "structure": {"cell": {"a": 5.777, "b": 8.49, "c": 5.742}, "sites": [["La", "4c", 0.0314, 0.25, 0.4888], ["Zr", "4a", 0, 0, 0], ["O", "8d", 0.1828, 0.5325, 0.3174], ["N", "4c", 0.4743, 0.25, 0.4267]], "relaxed_in": "r²SCAN", "starting_structure": "a calculated one from the Materials Project"}, "ground_state": {"method": "r²SCAN", "program": "dft", "energy_above_hull_meV_per_atom": 19, "magnetic_order": "none"}, "notes_on_the_results": {"notes": ["The valence band comes within 0.02 eV of its top at Γ too.", "Two bands meet at the valence top."]}, "run_times": {"this_property": ["r²SCAN single point with band energies, 6 runs (20 atoms, 36 k-points): from 9 s (bands at 45 k-points) to 23 s (bands at 320 k-points) on 16 vCPUs (AMD EPYC), summing to 1.9 min.", "BoltzTraP2, band interpolation and Boltzmann transport (20 atoms, 6 bands, 763 irreducible k-points): 16 s on 4 vCPUs (Intel Xeon).", "Together these used 32 vCPU-minutes."]}}